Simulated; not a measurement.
{"formula": "CsPbBeCl5", "space_group": "C2/c", "property": "electric field gradients and quadrupole couplings", "method": {"name": "r²SCAN+rVV10", "program": "dft", "known_error": "In our tests on 74 crystals, 83 quadrupole couplings of various elements lay typically 10% from the measured ones, and within 25% four times in five, though small ones can be far off."}, "notes": ["The gradients are for atoms at rest. Vzz is the tensor's principal value of largest size. A coupling is the size of eQVzz/h, for the isotope's tabulated quadrupole moment Q (Stone, IAEA, INDC(NDS)-0833, 2021). A site's number counts its element's sites in the structure's order.", "Spin–orbit coupling is left out, which can move the gradients at and beside Pb. In our tests it moved some heavy elements' by next to nothing, and Bi's in Bi₂Se₃ by over half.", "We haven't compared a gradient at Pb with measurement, so the known error doesn't cover it.", "The remaining notes are on the crystal's structure and ground state.", "Without spin–orbit coupling, the gap in r²SCAN+rVV10 of a halide of Tl or Pb is typically about 10% too narrow.", "With spin–orbit coupling a gap in r²SCAN+rVV10 is usually too narrow, so it needn't be nearer the real one than the gap without."], "structure": {"cell": {"a": 9.118, "b": 12.429, "c": 9.697, "beta": 117.05}, "sites": [["Cs", "4e", 0, 0.3628, 0.25], ["Pb", "4a", 0, 0, 0], ["Be", "4e", 0, 0.6941, 0.25], ["Cl", "4e", 0, 0.1025, 0.25], ["Cl", "8f", 0.1065, 0.2146, 0.6454], ["Cl", "8f", 0.1718, 0.4009, 0.9213]], "relaxed_in": "r²SCAN+rVV10", "starting_structure": "a calculated one from the Alexandria database"}, "values": {"sites": {"Cs": {"Vzz_1e21_V_per_m2": -8.94, "asymmetry": 0.75, "isotope": "133Cs", "quadrupole_coupling_size_MHz": 0.741, "highest_NQR_line_MHz": 0.149}, "Pb": {"Vzz_1e21_V_per_m2": -27.0, "asymmetry": 0.42}, "Be": {"Vzz_1e21_V_per_m2": -0.028, "asymmetry": 0.5, "isotope": "9Be", "quadrupole_coupling_size_MHz": 0.036, "highest_NQR_line_MHz": 0.019}, "Cl1": {"Vzz_1e21_V_per_m2": 5.69, "asymmetry": 0.51, "Vzz_axis": "along c", "isotope": "35Cl", "quadrupole_coupling_size_MHz": 11.2, "highest_NQR_line_MHz": 5.86}, "Cl2": {"Vzz_1e21_V_per_m2": 10.2, "asymmetry": 0.42, "Vzz_axis": "at 14° to its shortest bond (to Be)", "isotope": "35Cl", "quadrupole_coupling_size_MHz": 20.2, "highest_NQR_line_MHz": 10.4}, "Cl3": {"Vzz_1e21_V_per_m2": 10.8, "asymmetry": 0.34, "Vzz_axis": "at 12° to its shortest bond (to Be)", "isotope": "35Cl", "quadrupole_coupling_size_MHz": 21.2, "highest_NQR_line_MHz": 10.8}}}, "ground_state": {"method": "r²SCAN+rVV10", "program": "dft", "energy_above_hull_meV_per_atom": 90, "magnetic_order": "none"}, "notes_on_the_results": {"notes": ["By Löwdin's projections, Cl1's p orbital along the axis of Vzz holds 1.73 electrons, and the two across it 1.87 each on average; Cl2's p orbital along the axis of Vzz holds 1.67 electrons, and the two across it 1.87 each on average; Cl3's p orbital along the axis of Vzz holds 1.67 electrons, and the two across it 1.87 each on average. These counts move charge from anions to cations, so they compare only between sites with like neighbours, and to about 0.03 electron. In our tests an imbalance of under 0.2 electron followed the gradient poorly."]}, "run_times": {"this_property": ["r²SCAN+rVV10 single point with electric field gradients (16 atoms, 84 k-points): 15 s on 16 vCPUs (Intel Xeon).", "r²SCAN+rVV10 single point (16 atoms, 84 k-points): 26 s on 16 vCPUs (Intel Xeon).", "Together these used 11 vCPU-minutes."]}}